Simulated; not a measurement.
{"formula": "YZr2N3", "space_group": "P-3m1", "property": "plasma frequency and Fermi velocity", "method": {"name": "r²SCAN", "program": "The DFT code and BoltzTraP2 26.3.1", "known_error": "In our tests on 28 metals, its plasma frequencies missed the measured ones by 13% in the median and were mostly too high, most of all in the magnets Fe and FeSn, at 1.7 and 2.6 times the measured."}, "notes": ["BoltzTraP2 interpolated the bands from 5439 irreducible k-points. The sums over the Fermi surface are at 300 K, without spin–orbit coupling. The plasma frequency is Drude's, unscreened. All electrons are taken to have one mean free path λ, which isn't calculated. Correlations that make electrons heavier are left out."], "values": {"plasma_frequency_eV": 6.07, "rms_fermi_velocity_1e5_m_per_s": 8.21, "resistivity_times_mean_free_path_1e-16_ohm_m2": 11.5, "lowest_plasma_frequency_eV": 5.39, "highest_plasma_frequency_eV": 6.38, "resistivity_times_mean_free_path_along_best_axis_1e-16_ohm_m2": 10.3, "resistivity_times_mean_free_path_along_worst_axis_1e-16_ohm_m2": 14.9}, "structure": {"cell": {"a": 3.297, "c": 8.135}, "sites": [["Y", "1a", 0, 0, 0], ["Zr", "2d", "1/3", "2/3", 0.3393], ["N", "1b", 0, 0, 0.5], ["N", "2d", "1/3", "2/3", 0.8187]], "relaxed_in": "r²SCAN", "starting_structure": "a calculated one from the Open Quantum Materials Database"}, "ground_state": {"method": "r²SCAN", "program": "dft", "energy_above_hull_meV_per_atom": 9, "magnetic_order": "none"}, "notes_on_the_results": {"notes": ["The plasma frequency is 6.38 eV in the ab plane and 5.39 along c, with a root mean square of 6.07. On their own k-mesh, these sums have 0.27 states per eV and atom at the Fermi level.", "The resistivity times λ is 10.3 × 10⁻¹⁶ Ω m² in the ab plane and 14.9 along c, with a harmonic mean of 11.5."]}, "run_times": {"this_property": ["r²SCAN single point with band energies, 6 runs (6 atoms, 576 k-points): from 10 s (bands at 119 k-points) to 17 s (bands at 320 k-points) on 4 vCPUs (AMD EPYC), summing to 76 s.", "r²SCAN single point with band energies, 4 runs (6 atoms, 576 k-points): from 8 s (bands at 846 k-points) to 17 s (bands at 2,719 k-points) on 16 vCPUs (AMD EPYC), summing to 51 s.", "BoltzTraP2, band interpolation and Boltzmann transport, 4 runs (6 atoms, 3 bands): from 8 s (119 irreducible k-points) to 24 s (1,791 irreducible k-points) on 4 vCPUs (Intel Xeon), summing to 49 s.", "BoltzTraP2, band interpolation and Boltzmann transport (6 atoms, 3 bands, 5,439 irreducible k-points): 1.8 min on 32 vCPUs (Intel Xeon).", "Together these used 78 vCPU-minutes."]}}